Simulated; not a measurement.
{"formula": "Mn2CrSe4", "space_group": "P-1", "property": "magnetic ground state among collinear orders", "method": {"name": "r²SCAN", "program": "dft", "known_error": "On metals of V to Ni other than oxides and halides in our tests, it told rightly whether a magnet has a net moment or is an antiferromagnet in 82 of 96, made strong magnets' net moments 14% too large on average, and gave moments to 13 of 22 that have no magnetic order. Its competing phases and elements may have used any of our builds. Put on one zero, their energies agreed within 0.13 meV per atom in nine of ten, but about one magnetic run in fifty ended in another state."}, "notes": ["The moments are spins alone, and a site's is that within a sphere whose radius is about 0.4 of its atom's shortest bond.", "A label such as Se1 counts that element's sites, in the structure's order.", "Plain r²SCAN's moments in the antiferromagnetic metals that we tested were about right where the measured ones are large, but 1 to 2 μB too high where those are about 2 μB or less. Plain r²SCAN also gives moments, small or large, to many metals that have no magnetic order.", "Without a U, r²SCAN can turn an insulating sulfide or selenide with moments into a metal, as r²SCAN did GaV₄S₈ in our tests, though most such metals had no gap in HSE06 either."], "caution": "Some of these results are doubtful; see the notes after them.", "values": {"magnetic_order": "antiferromagnetic", "kind_of_order_is_decided_in_this_method": false, "net_moment_μB_per_formula_unit": 0.0, "site_moments_μB": {"Mn": [3.99, -3.99], "Cr": [2.91, -2.91], "Se1": [0.03, -0.03], "Se2": [0.06, -0.06]}, "list_of_orders": [{"order": "parallel spins", "energy_meV_per_magnetic_atom": 0}, {"order": "spins opposed in all of the Cr–Mn pairs at 3.20 Å, all of the Mn–Mn pairs at 3.51 Å, none at 4.07 Å and all of the Cr–Mn pairs at 4.94 Å", "energy_meV_per_magnetic_atom": 31}, {"order": "spins opposed in none of the Cr–Mn pairs at 3.20 Å, all of the Mn–Mn pairs at 3.51 Å, none at 4.07 Å and none of the Cr–Mn pairs at 4.94 Å", "energy_meV_per_magnetic_atom": 31}, {"order": "the ground state's order (spins opposed in all of the Cr–Mn pairs at 3.20 Å, half of the Mn–Mn pairs at 3.51 Å, half at 4.07 Å and none of the Cr–Mn pairs at 4.94 Å)", "energy_meV_per_magnetic_atom": 32}, {"order": "Cr opposed to Mn (spins opposed in all of the Cr–Mn pairs at 3.20 Å, none of the Mn–Mn pairs at 3.51 Å, none at 4.07 Å and all of the Cr–Mn pairs at 4.94 Å)", "energy_meV_per_magnetic_atom": 39}]}, "structure": {"cell": {"a": 3.763, "b": 6.455, "c": 6.724, "alpha": 63.99, "beta": 74.96, "gamma": 86.47}, "sites": [["Mn", "2i", 0.2938, 0.302, 0.46], ["Cr", "1a", 0, 0, 0], ["Se", "2i", 0.1045, 0.4341, 0.776], ["Se", "2i", 0.3794, 0.0244, 0.263]], "relaxed_in": "r²SCAN", "starting_structure": "a calculated one from the Alexandria database"}, "ground_state": {"method": "r²SCAN", "program": "dft", "energy_above_hull_meV_per_atom": 58}, "notes_on_the_results": {"notes": ["By their coarse meshes of k-points, the list's energies can be several meV off.", "The crystal's relaxation began in space group C2/m with 7 atoms in the primitive cell, and didn't keep that symmetry.", "Another structure of this formula, one built by analogy with a form of Mn₂CrO₄, in space group Imma, lies 38 meV per atom below the crystal.", "The magnetic order is undecided, since the lowest states are too close to rank with confidence. One of them has a net moment of 12.0 μB per formula unit, and the values are for another. Spins are opposed in all of the Cr–Mn pairs at 3.19 Å and in none of the Mn–Mn pairs at 3.37 Å.", "This is the lowest state found from 14 collinear starts. The list's distances and energies, per Mn or Cr atom, are from rougher runs with fewer k-points, on the structure relaxed from parallel spins. With the two compared states relaxed and with the full k-points, this state lies 1.6 meV per Mn or Cr atom below parallel spins. The list leaves out further states, from +35 up.", "This order ends lower than in the list, after a relaxation that strains the crystal by up to 4.4% and shifts atoms by up to 0.11 Å."]}}